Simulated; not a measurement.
{"formula": "Bi3O2F5", "space_group": "Pnma", "property": "refractive index and optical absorption", "method": {"name": "r²SCAN by independent particles, moved to HSE06's gap, without excitons, local fields, phonons or spin–orbit coupling", "program": "dft", "known_error": "In our tests on 54 crystals with direct gaps over 1.2 eV, it missed the refractive index measured below the gap by 3% on average, while Abbe numbers were about a quarter too high, and absorption near the edge was often only half the measured."}, "notes": ["Local fields would lower the index and the absorption most for light polarised perpendicular to its layers. In our tests on four layered semiconductors, that index less the one within the layers was 0.2 to 0.6 too high, so a large birefringence may be half the real one, and a small one many times too small or of the wrong sign. If p, d or f levels of Bi form a band edge, spin–orbit coupling mixes them, which can brighten a weak or forbidden transition, though not one that parity forbids, and can shrink the spread between polarisations.", "The onsets share the error of HSE06's gap. In our tests on 56 compounds of Tl, Pb or Bi, HSE06 without spin–orbit coupling missed the measured gap by 0.5 eV on average, and was usually too wide.", "The remaining notes are on the crystal's structure and ground state.", "With spin–orbit coupling a gap in r²SCAN is usually too narrow, so it needn't be nearer the real one than the gap without."], "caution": "Some of these results are doubtful; see the notes after them.", "values": {"refractive_index_at_long_wavelengths": 1.99, "electronic_permittivity": 3.97, "refractive_index_at_589_nm": 2.04, "refractive_index_at_589_nm_by_polarisation": {"along a": 2.06, "along b": 2.04, "along c": 2.02}, "birefringence_at_long_wavelengths": 0.035, "birefringence_at_589_nm": 0.038, "abbe_number": 31, "onset_of_direct_absorption_at_1_per_μm_eV": 5.08, "onset_above_band_gap_eV": 0.45, "onset_of_direct_absorption_at_10_per_μm_eV": 5.63, "direct_absorption_at_589_nm_per_μm": 0, "efficiency_of_an_ideal_solar_cell_0.5_μm_thick_by_direct_absorption_percent": 0.0}, "structure": {"cell": {"a": 5.547, "b": 17.622, "c": 6.014}, "sites": [["Bi", "4c", 0.2422, 0.25, 0.0405], ["Bi", "8d", 0.1965, 0.5989, 0.964], ["O", "8d", 0.0171, 0.1706, 0.2641], ["F", "4c", 0.323, 0.25, 0.5875], ["F", "8d", 0.0752, 0.02, 0.2132], ["F", "8d", 0.1566, 0.1268, 0.8487]], "relaxed_in": "r²SCAN", "starting_structure": "a calculated one from the Materials Project"}, "ground_state": {"method": "r²SCAN", "program": "dft", "energy_above_hull_meV_per_atom": 16, "magnetic_order": "none"}, "notes_on_the_results": {"notes": ["Every transition is moved up by 0.75 eV, which makes the least direct gap 4.72 eV, as in HSE06. The band gap in HSE06 is 4.63 eV, and without phonons nothing is absorbed between the two.", "The transition across r²SCAN's least direct gap, at Γ, is forbidden or nearly so: its Kane energy 2|p|²/m is under 0.01 eV. The first transition at that point whose mean Kane energy is 1 eV or more lies 0.83 eV higher.", "Direct absorption that is under 1 per μm, but can still matter in a thick piece, begins at the least direct gap of 4.72 eV.", "Some polarisation reaches 1 per μm at 5.04 eV, and at 5.40 eV all of them do, a spread of 0.36 eV. By axis, it is first reached at 5.40 eV along a, 5.15 eV along b and 5.04 eV along c.", "Up to 12 eV, the mean ε₂, smoothed by 0.1 eV, has peaks of 6.5 at 6.7 eV and 7.0 at 8.7 eV.", "Spin–orbit coupling, which is left out, narrows the least direct gap by 0.43 eV, and may move the onsets by as much.", "The remaining notes are on the crystal's structure and ground state.", "Learned potentials relaxed some other structures of this formula and put them higher, and DFT didn't calculate them, so one may still be lower.", "The ground state's band edges weren't searched for again with spin–orbit coupling, so its gap with that may be too wide.", "Without spin–orbit coupling, a wide gap in r²SCAN of an oxide of Bi is typically within about 10% of the measured edge of absorption."]}, "run_times": {"this_property": ["HSE06 single point with band energies (40 atoms, 12 k-points, bands at 7 k-points): 44 s on 16 vCPUs (AMD EPYC).", "r²SCAN single point with independent-particle optics (40 atoms, 32 k-points, 16-point k-mesh for the optics, 308 bands, k·p interpolation between the k-points): 2.8 min on 4 vCPUs (AMD EPYC).", "r²SCAN single point with independent-particle optics (40 atoms, 32 k-points, 1 k-point for the optics, 70 empty bands): 25 s on 16 vCPUs (AMD EPYC).", "Together these used 30 vCPU-minutes."]}}